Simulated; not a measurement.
{"formula": "C15H12Br2O", "space_group": "Cc", "property": "electric field gradients and quadrupole couplings", "method": {"name": "r²SCAN+rVV10", "program": "dft", "known_error": "In our tests on 74 crystals, 83 quadrupole couplings of various elements lay typically 10% from the measured ones, and within 25% four times in five, though small ones can be far off."}, "notes": ["The gradients are for atoms at rest. Vzz is the tensor's principal value of largest size. A coupling is the size of eQVzz/h, for the isotope's tabulated quadrupole moment Q (Stone, IAEA, INDC(NDS)-0833, 2021). A site's number counts its element's sites in the structure's order.", "Our tests had no ²H. Where water or a CH₃, NH₃ or NH₄ group turns, a measured coupling is an average, and can be far smaller.", "The remaining notes are on the crystal's structure and ground state.", "In a crystal of molecules, the gap in r²SCAN+rVV10 was typically 35 to 45% narrower than by G₀W₀ in our tests."], "structure": {"cell": {"a": 20.35, "b": 7.214, "c": 10.198, "beta": 117.09}, "sites": [["C", "4a", 0, 0.0083, 0], ["C", "4a", 0.0378, 0.1543, 0.4706], ["C", "4a", 0.1014, 0.2735, 0.7318], ["C", "4a", 0.1022, 0.2376, 0.5979], ["C", "4a", 0.1624, 0.3536, 0.8469], ["C", "4a", 0.1646, 0.2829, 0.5814], ["C", "4a", 0.2246, 0.3994, 0.8296], ["C", "4a", 0.2257, 0.3632, 0.6968], ["C", "4a", 0.2641, 0.0905, 0.3525], ["C", "4a", 0.2688, 0.1262, 0.2226], ["C", "4a", 0.3185, 0.1559, 0.4862], ["C", "4a", 0.328, 0.2247, 0.2269], ["C", "4a", 0.3772, 0.2584, 0.4909], ["C", "4a", 0.3824, 0.2933, 0.3611], ["C", "4a", 0.4437, 0.3997, 0.3586], ["H", "4a", 0.05, 0.1247, 0.3793], ["H", "4a", 0.0528, 0.2411, 0.7456], ["H", "4a", 0.1613, 0.3807, 0.9504], ["H", "4a", 0.1651, 0.2557, 0.477], ["H", "4a", 0.2178, 0.0112, 0.348], ["H", "4a", 0.2259, 0.0763, 0.1186], ["H", "4a", 0.272, 0.4632, 0.9191], ["H", "4a", 0.2741, 0.3972, 0.6833], ["H", "4a", 0.3156, 0.1272, 0.5877], ["H", "4a", 0.3334, 0.2506, 0.1276], ["H", "4a", 0.4189, 0.3076, 0.5963], ["H", "4a", 0.4785, 0.4749, 0.0769], ["O", "4a", 0.4505, 0.4151, 0.2462], ["Br", "4a", 0.0731, 0.2092, 0.1006], ["Br", "4a", 0.4567, 0.1548, 0.8862]], "relaxed_in": "r²SCAN+rVV10", "starting_structure": "a measured one from the Crystallography Open Database"}, "values": {"sites": {"C1": {"Vzz_1e21_V_per_m2": 4.63, "asymmetry": 0.41}, "C2": {"Vzz_1e21_V_per_m2": 4.53, "asymmetry": 0.32}, "C3": {"Vzz_1e21_V_per_m2": 3.06, "asymmetry": 0.11}, "C4": {"Vzz_1e21_V_per_m2": 2.28, "asymmetry": 0.75}, "C5": {"Vzz_1e21_V_per_m2": 3.15, "asymmetry": 0.04}, "C6": {"Vzz_1e21_V_per_m2": 2.82, "asymmetry": 0.22}, "C7": {"Vzz_1e21_V_per_m2": 3.12, "asymmetry": 0.1}, "C8": {"Vzz_1e21_V_per_m2": 2.98, "asymmetry": 0.13}, "C9": {"Vzz_1e21_V_per_m2": 3.65, "asymmetry": 0.06}, "C10": {"Vzz_1e21_V_per_m2": 3.05, "asymmetry": 0.09}, "C11": {"Vzz_1e21_V_per_m2": 3.03, "asymmetry": 0.04}, "C12": {"Vzz_1e21_V_per_m2": 3.47, "asymmetry": 0.12}, "C13": {"Vzz_1e21_V_per_m2": 3.57, "asymmetry": 0.11}, "C14": {"Vzz_1e21_V_per_m2": 2.21, "asymmetry": 0.56}, "C15": {"Vzz_1e21_V_per_m2": 4.77, "asymmetry": 0.18}, "H1": {"Vzz_1e21_V_per_m2": 2.67, "asymmetry": 0.01, "isotope": "2H", "quadrupole_coupling_size_MHz": 0.185, "highest_NQR_line_MHz": 0.139}, "H2": {"Vzz_1e21_V_per_m2": 2.79, "asymmetry": 0.07, "isotope": "2H", "quadrupole_coupling_size_MHz": 0.193, "highest_NQR_line_MHz": 0.148}, "H3": {"Vzz_1e21_V_per_m2": 2.86, "asymmetry": 0.05, "isotope": "2H", "quadrupole_coupling_size_MHz": 0.198, "highest_NQR_line_MHz": 0.151}, "H4": {"Vzz_1e21_V_per_m2": 2.83, "asymmetry": 0.07, "isotope": "2H", "quadrupole_coupling_size_MHz": 0.196, "highest_NQR_line_MHz": 0.15}, "H5": {"Vzz_1e21_V_per_m2": 2.84, "asymmetry": 0.05, "isotope": "2H", "quadrupole_coupling_size_MHz": 0.196, "highest_NQR_line_MHz": 0.15}, "H6": {"Vzz_1e21_V_per_m2": 2.89, "asymmetry": 0.05, "isotope": "2H", "quadrupole_coupling_size_MHz": 0.199, "highest_NQR_line_MHz": 0.152}, "H7": {"Vzz_1e21_V_per_m2": 2.88, "asymmetry": 0.06, "isotope": "2H", "quadrupole_coupling_size_MHz": 0.199, "highest_NQR_line_MHz": 0.152}, "H8": {"Vzz_1e21_V_per_m2": 2.89, "asymmetry": 0.06, "isotope": "2H", "quadrupole_coupling_size_MHz": 0.199, "highest_NQR_line_MHz": 0.152}, "H9": {"Vzz_1e21_V_per_m2": 2.87, "asymmetry": 0.06, "isotope": "2H", "quadrupole_coupling_size_MHz": 0.198, "highest_NQR_line_MHz": 0.151}, "H10": {"Vzz_1e21_V_per_m2": 2.84, "asymmetry": 0.04, "isotope": "2H", "quadrupole_coupling_size_MHz": 0.197, "highest_NQR_line_MHz": 0.149}, "H11": {"Vzz_1e21_V_per_m2": 2.83, "asymmetry": 0.07, "isotope": "2H", "quadrupole_coupling_size_MHz": 0.196, "highest_NQR_line_MHz": 0.15}, "H12": {"Vzz_1e21_V_per_m2": 2.61, "asymmetry": 0.03, "isotope": "2H", "quadrupole_coupling_size_MHz": 0.18, "highest_NQR_line_MHz": 0.136}, "O": {"Vzz_1e21_V_per_m2": -17.3, "asymmetry": 0.22, "isotope": "17O", "quadrupole_coupling_size_MHz": 10.7, "highest_NQR_line_MHz": 3.18}, "Br1": {"Vzz_1e21_V_per_m2": 76.2, "asymmetry": 0.02, "Vzz_axis": "towards a neighbouring C", "isotope": "79Br", "quadrupole_coupling_size_MHz": 569, "highest_NQR_line_MHz": 284}, "Br2": {"Vzz_1e21_V_per_m2": 73.4, "asymmetry": 0.08, "Vzz_axis": "towards a neighbouring C", "isotope": "79Br", "quadrupole_coupling_size_MHz": 548, "highest_NQR_line_MHz": 274}}}, "ground_state": {"method": "r²SCAN+rVV10", "program": "dft", "energy_above_hull_meV_per_atom": 183, "magnetic_order": "none"}, "notes_on_the_results": {"notes": ["By Löwdin's projections, Br1's p orbital along the axis of Vzz holds 1.21 electrons, and the two across it 1.95 each on average; Br2's p orbital along the axis of Vzz holds 1.23 electrons, and the two across it 1.96 each on average. These counts move charge from anions to cations, so they compare only between sites with like neighbours, and to about 0.03 electron. In our tests such counts followed large changes of a gradient, but not always those of about 10%."]}, "run_times": {"this_property": ["r²SCAN+rVV10 single point with electric field gradients (60 atoms, 60 k-points): 35 s on 16 vCPUs (AMD EPYC).", "r²SCAN+rVV10 single point (60 atoms, 60 k-points): 48 s on 16 vCPUs (AMD EPYC).", "Together these used 22 vCPU-minutes."]}}